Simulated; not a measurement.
{"formula": "Zn2MnTaO6", "space_group": "P1", "property": "magnetic ordering temperature, exchange couplings and magnons", "method": {"name": "r²SCAN+U (U = 1.7 eV on Mn) fit to collinear orders' energies, with a classical Monte Carlo", "program": "The DFT code and UppASD 6.0.2", "known_error": "On oxides and fluorides with a U it was mostly too low, and came within a quarter of the measured ordering temperature for 7 of 9 in our first test but only 1 of 11 in a second, where it gave 0.1 to 2 times the measured one, and it was far too high for a ferromagnetic iodide."}, "notes": ["These values belong to the calculated collinear order, which may well not be the real one, and another order would have others.", "The couplings are from the energies of collinear orders, with the relaxed crystal held. 40 runs were made, in cells of up to 40 atoms. The k-meshes have 24 to 60 points.", "The model leaves out anisotropy, which can hold a collinear order against a small gain.", "The Curie–Weiss temperature is much rougher than an ordering temperature, and can have the wrong sign where couplings compete.", "A coupling's neighbours are the number of such pairs that an atom of its first site has, on average.", "With the same couplings, quantum spins S would have mean-field and Curie–Weiss temperatures (S + 1)/S times as large as these classical ones.", "With a U the couplings and magnons may still be too strong. Classical spins order too low, which can hide that in the temperature.", "The values leave out spin–orbit coupling.", "The remaining notes are on the crystal's structure and ground state.", "In our tests on oxides, the gap in r²SCAN with a U missed measured ones by 0.5 eV on average, and was about as often too wide as too narrow.", "r²SCAN+U can choose the wrong magnetic order, or give one to a crystal that really has none."], "caution": "Some of these results are doubtful; see the notes after them.", "structure": {"cell": {"a": 5.063, "b": 5.193, "c": 5.382, "alpha": 63.14, "beta": 89.75, "gamma": 61.9}, "sites": [["Zn", "1a", 0, 0, 0], ["Zn", "1a", 0.499, 0.017, 0.459], ["Mn", "1a", 0.7733, 0.4603, 0.3181], ["Ta", "1a", 0.2698, 0.4644, 0.8115], ["O", "1a", 0.0275, 0.5798, 0.0883], ["O", "1a", 0.1905, 0.9177, 0.6325], ["O", "1a", 0.3734, 0.9916, 0.0978], ["O", "1a", 0.5442, 0.3076, 0.587], ["O", "1a", 0.6637, 0.2978, 0.1038], ["O", "1a", 0.8992, 0.5745, 0.58]], "relaxed_in": "r²SCAN+U (U = 1.7 eV on Mn)", "starting_structure": "a calculated one from the Alexandria database"}, "values": {"neel_temperature_K": null, "mean_field_temperature_K": null, "curie_weiss_temperature_K": 5.1, "model_keeps_the_order": false, "magnon_bandwidth_meV": null, "mean_spins_with_what_they_induce_μB": {"Mn": 4.0}, "chief_couplings": [{"pair": "Mn–Mn", "distance_Å": 5.06, "neighbours": 2, "spins": "parallel", "J_meV": 0.12}, {"pair": "Mn–Mn", "distance_Å": 5.19, "neighbours": 2, "spins": "opposed", "J_meV": -0.46}, {"pair": "Mn–Mn", "distance_Å": 5.28, "neighbours": 2, "spins": "opposed", "J_meV": -0.05}, {"pair": "Mn–Mn", "distance_Å": 5.38, "neighbours": 2, "spins": "parallel", "J_meV": 0.36}, {"pair": "Mn–Mn", "distance_Å": 5.54, "neighbours": 2, "spins": "opposed", "J_meV": 0.25}, {"pair": "Mn–Mn", "distance_Å": 5.64, "neighbours": 2, "spins": "opposed", "J_meV": -0.08}, {"pair": "Mn–Mn", "distance_Å": 7.37, "neighbours": 2, "spins": "parallel", "J_meV": 0.52}, {"pair": "Mn–Mn", "distance_Å": 7.41, "neighbours": 2, "spins": "parallel", "J_meV": 0.51}, {"pair": "Mn–Mn", "distance_Å": 7.92, "neighbours": 2, "spins": "parallel", "J_meV": -0.51}]}, "ground_state": {"method": "r²SCAN+U", "program": "dft", "energy_above_hull_meV_per_atom": 56, "magnetic_order": "antiferromagnetic"}, "notes_on_the_results": {"notes": ["They are fitted to E = −Σ J e·e over pairs of unit vectors, so a positive J favours parallel spins. There are 16 couplings, out to 9.2 Å, which take in those of longer bonds. Of the couplings, 7 are too small to tell from none, and taken as none. The fit misses the energies by 0.02 meV per spin, where those energies span 2.8 meV per spin.", "All of one atom's couplings add up to: Mn +2.68 meV. In such a sum each counts as positive where it favours this order. In the model, parallel spins lie 0.68 meV per spin above this order, with the structure held.", "Cooled in UppASD, the model ends in a spiral or canted state, 0.75 meV per spin below this order. That gain is 35.8% of the cooled state's energy. In that state the Mn–Mn pairs at 5.19 Å that are opposed in this order have a mean cosine of −0.26, and the Mn–Mn pairs at 7.92 Å that are parallel in this order have a mean cosine of −0.96.", "In a classical Monte Carlo (UppASD) the cooled state orders at 12 K, against 16 K in mean field. Since that state isn't the collinear order that was calculated, neither of its temperatures is given as a value."]}, "run_times": {"this_property": ["r²SCAN+U single point, 40 runs (spin-polarised): from 12 s (20 atoms, 48 k-points) to 56 s (40 atoms, 24 k-points) on 16 vCPUs, summing to 17 min.", "UppASD, classical Heisenberg Monte Carlo temperature scan with the model's ground state (2 spins and 18 couplings per cell, supercells of some thousands of spins): 49 s on 16 vCPUs (Intel Xeon).", "Together these used 4.8 vCPU-hours."]}}